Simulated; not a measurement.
{"formula": "KIr(PO4)2", "space_group": "C2/m", "property": "Bader charges", "method": {"name": "r²SCAN, with Bader's analysis of the density", "program": "our DFT code", "known_error": "In our tests on over 100 crystals, our DFT code's and VASP's mean charges of an element differed by 0.01 e in the median, and by about 0.3 e at most, in perchlorates, where our DFT code's match a calculation with all the electrons."}, "notes": ["Sites are numbered by element in the order of the structure's list, and are given only where an element's atoms differ by 0.05 e or more.", "A Bader charge is not an oxidation state: in a salt it's usually smaller, and in an alloy it also counts how the atoms share the space.", "Our own script averages the atoms' charges, and gives any maximum of the density on a bond between two like atoms of a non-metal or metalloid to those atoms.", "The values leave out spin–orbit coupling.", "The remaining notes are on the crystal's structure and ground state.", "The ground state's two gaps alone don't show whether spin–orbit coupling has inverted the bands.", "With spin–orbit coupling a gap in r²SCAN is usually too narrow, unless the bands are inverted, so it needn't be nearer the real one than the gap without.", "The magnetic orders were compared without spin–orbit coupling, which is strong on Ir, and can change which is lowest.", "r²SCAN can choose the wrong magnetic order, or give one to a crystal that really has none."], "caution": "The crystal's structure or ground state is in some doubt; see the notes after the results.", "structure": {"cell": {"a": 8.03, "b": 5.199, "c": 7.958, "beta": 94.89}, "sites": [["K", "2a", 0, 0, 0], ["Ir", "2c", 0, 0, 0.5], ["P", "4i", 0.3702, 0, 0.6952], ["O", "4i", 0.242, 0, 0.5366], ["O", "4i", 0.3071, 0, 0.8641], ["O", "8j", 0.0141, 0.2603, 0.3252]], "relaxed_in": "r²SCAN", "starting_structure": "a calculated one, made by putting other elements into a structure from the Materials Project or the Crystallography Open Database and relaxing it with the learned potential PET-OMat"}, "values": {"mean_charges_e": {"K": 0.91, "Ir": 2.2, "P": 3.85, "O": -1.35}, "charges_of_unlike_sites_e": {"O1": -1.3, "O2": -1.5, "O3": -1.3}, "mean_basin_volumes_Å3": {"K": 20.4, "Ir": 11.1, "P": 3.0, "O": 15.4}}, "ground_state": {"method": "r²SCAN", "program": "our DFT code", "energy_above_hull_meV_per_atom": 8, "magnetic_order": "antiferromagnetic"}, "notes_on_the_results": {"notes": ["The basins leave out 3% of the cell, where the density is under 0.001 electrons per bohr³.", "The remaining notes are on the crystal's structure and ground state.", "In its magnetic order, a distortion strains the crystal by up to 0.2% and shifts atoms by up to 0.01 Å, which is averaged out in the structure that is given.", "Without a U, the gap in r²SCAN of a compound with moments on an open d shell can be several times too narrow.", "By the formula's charges, its Ir has four 5d electrons, and in an octahedron spin–orbit coupling usually leaves such an ion with no moment (J = 0). So the real crystal may well have no moments on Ir, and no order of them. In our tests K₂OsBr₆ and Ba₂YIrO₆ kept their moments even with the coupling, though both are really non-magnetic (Warzanowski et al., doi:10.1103/PhysRevB.108.125120, 2023; and Hammerath et al., arXiv:1707.06027, 2017)."]}, "run_times": {"this_property": ["Our DFT code, r²SCAN single point with Bader charges (24 atoms, 128 k-points, spin-polarised): 50 s on 16 vCPUs (Intel Xeon)."]}}